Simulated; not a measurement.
{"formula": "BaCa(CO3)2", "space_group": "P2_1/m", "property": "point defect", "of": {"defect": "La on Ca's site"}, "method": {"name": "HSE06 supercell at one k-point, with the atoms held where r²SCAN left them after a search in PBEsol, and corrected for its size", "program": "VASP 6.6.1, with our DFT code for the band gap and the permittivities, and pydefect 0.10.1 for the correction", "known_error": "Twenty donors' levels were 0.13 eV from measured ones on average, but the eight deeper than 0.1 eV were 0.3 off and the worst 1.2."}, "notes": ["Charges from +1 to −3 were calculated, in a supercell of 80 atoms whose images lie 10.3 Å apart. There, at one mean-value k-point, away from Γ, VASP relaxed 17 defect structures with PBEsol, and then, with r²SCAN, the best at each charge that the defect held. A relaxation stops, often at its first step in the second functional, once it is predicted to gain under 4 meV more in the first or 8 meV in the second, and that gain is counted. One that runs out of steps may have up to 50 meV left. The size correction (after Kumagai and Oba) uses a static permittivity of 7.4 to 9.6 by axis.", "Where La has a partly filled d or f shell, its levels are less sure, since its structures and spins are r²SCAN's, and a hybrid too can misplace such a shell.", "This La has its usual valence at a charge of +1, so at −1 and −3 the last electrons may be trapped on the host's atoms beside it. Only the nearest neighbours are listed, so longer bonds may be left out.", "The remaining notes are on the crystal's structure and ground state.", "The gap in r²SCAN is typically 20 to 30% too narrow, by our tests."], "caution": "Some of these results are doubtful; see the notes after them.", "structure": {"cell": {"a": 6.541, "b": 5.249, "c": 8.094, "beta": 106.21}, "sites": [["Ba", "2e", 0.2102, 0.25, 0.3518], ["Ca", "2e", 0.3038, 0.25, 0.8767], ["C", "2e", 0.7478, 0.25, 0.399], ["C", "2e", 0.7531, 0.25, 0.8854], ["O", "2e", 0.64, 0.25, 0.5085], ["O", "2e", 0.9374, 0.25, 0.8638], ["O", "4f", 0.1923, 0.5382, 0.6538], ["O", "4f", 0.3475, 0.5394, 0.1064]], "relaxed_in": "r²SCAN", "starting_structure": "a measured one from the Crystallography Open Database"}, "values": {"host_band_gap_eV": 6.72, "stable_charges": [1, -1, -3], "further_charges_may_be_stable": true, "transition_levels": [{"charges": "+1/-1", "above_valence_band_eV": 4.98, "below_conduction_band_eV": 1.74}, {"charges": "-1/-3", "above_valence_band_eV": 5.97, "below_conduction_band_eV": 0.75}]}, "ground_state": {"method": "r²SCAN", "program": "our DFT code", "energy_above_hull_meV_per_atom": 0, "magnetic_order": "none"}, "notes_on_the_results": {"notes": ["VASP then ran HSE06 on five of the defect's structures and on the perfect cell, with the atoms held. Those are the states that were stable in r²SCAN or might become so, and the hybrid hasn't tested any other charge. The valence-band top is the perfect cell's highest level, moved by r²SCAN's step from its k-point to the true top, and the gap of 6.7 eV is HSE06's by our DFT code.", "As the Fermi level rises through the gap, the defect's charge goes from +1 to −1, then −3. (+1/−1) lies 4.98 eV above the valence-band top and 1.74 eV below the conduction-band bottom. It takes more than one electron at once (negative U), and there the charge 0 lies 0.16 eV higher. (−1/−3) lies 5.97 eV above the valence-band top and 0.75 eV below the conduction-band bottom. It takes more than one electron at once, but there the charge −2 lies 0.01 eV higher, so near that a negative U isn't shown.", "Counting from the valence-band top, the study from r²SCAN's energies, in the same gap, has (+1/−1) at 4.83 eV; (−1/−2) at 5.76 eV; (−2/−3) at 5.84 eV.", "At a charge of +1, it has 7 O at 2.36 to 2.52 Å, where Ca had 7 O at 2.31 to 2.50 Å. At a charge of −1, it has 7 O at 2.26 to 2.70 Å and 1 C at 2.62 Å, where Ca had 7 O at 2.31 to 2.50 Å, and lies 0.3 Å off the site. At a charge of −3, it has 7 O at 2.32 to 2.58 Å and 1 C at 2.72 Å, where Ca had 7 O at 2.31 to 2.50 Å, and lies 0.3 Å off the site.", "In the study in r²SCAN, the last electron at a charge of −3 is bound hardly more deeply, if at all, than one that traps itself in the perfect crystal, which gains 1.86 eV with its self-interaction avoided. So it may belong or pass to the host, and that charge may not be stable. HSE06 often makes so wide a gap too narrow, by a few tenths of an eV or, in the widest, by over 2 eV, so levels may lie further from one edge or both than is given, and one just inside the true gap may be missed."]}, "run_times": {"this_property": ["Our DFT code, r²SCAN single point (20 atoms, 36 k-points): 9 s on 4 vCPUs (AMD EPYC).", "Our DFT code, HSE06 single point with band energies (20 atoms, 24 k-points, bands at 2 k-points): 53 s on 16 vCPUs (AMD EPYC).", "Our DFT code, r²SCAN single point with band energies (20 atoms, 72 k-points, bands at 4 k-points): 15 s on 4 vCPUs (AMD EPYC).", "Our DFT code, r²SCAN DFPT Γ-point phonons, permittivity and Born charges with their ground state (20 atoms, 36 k-points, further k-points of its own for the field's response): 36 s on 16 vCPUs (AMD EPYC).", "pydefect, finite-size charge corrections, 22 runs: 2 to 3 s each on 4 vCPUs, summing to 45 s.", "Its runs, timed or not, include those on the perfect crystal, and the semilocal search for the defect's structures."]}}